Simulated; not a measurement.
{"formula": "NbCoB2", "space_group": "Pnma", "property": "electric field gradients and quadrupole couplings", "method": {"name": "r²SCAN", "program": "dft", "known_error": "In our tests on 74 crystals, none a known magnet or with a U, 83 quadrupole couplings lay typically 10% from the measured ones, but small ones can be far off, and in four salts with nearly degenerate d orbitals Fe's Mössbauer splittings were mostly 1.6 to 3 times too large."}, "notes": ["The gradients are for atoms at rest. Vzz is the tensor's principal value of largest size. A coupling is the size of eQVzz/h, for the isotope's tabulated quadrupole moment Q (Stone, IAEA, INDC(NDS)-0833, 2021). A site's number counts its element's sites in the structure's order.", "The gradients are those of the magnetic state, whose order, uneven filling of the orbitals or slight distortion can give a site a gradient or an asymmetry that the structure's symmetry forbids. Where it makes a site's atoms differ, the largest is given. An NQR line leaves out the hyperfine field of that order, which would split it.", "The remaining notes are on the crystal's structure and ground state.", "r²SCAN can give a metal moments that are too large, or that the real one lacks, and can choose the wrong order."], "caution": "Some of these results are doubtful; see the notes after them.", "structure": {"cell": {"a": 6.061, "b": 3.083, "c": 8.213}, "sites": [["Nb", "4c", 0.1328, 0.25, 0.1323], ["Co", "4c", 0.4956, 0.25, 0.8871], ["B", "4c", 0.168, 0.25, 0.8302], ["B", "4c", 0.2425, 0.25, 0.4226]], "relaxed_in": "r²SCAN", "starting_structure": "a measured one from the Crystallography Open Database"}, "values": {"sites": {"Nb": {"Vzz_1e21_V_per_m2": -3.88, "asymmetry": 0.26, "isotope": "93Nb", "quadrupole_coupling_size_MHz": 30.0, "highest_NQR_line_MHz": 4.97}, "Co": {"Vzz_1e21_V_per_m2": 5.34, "asymmetry": 0.66, "isotope": "59Co", "quadrupole_coupling_size_MHz": 54.3, "highest_NQR_line_MHz": 11.1}, "B1": {"Vzz_1e21_V_per_m2": 0.44, "asymmetry": 0.65, "Vzz_axis": "at 77° to its shortest bond (to B)", "isotope": "11B", "quadrupole_coupling_size_MHz": 0.43, "highest_NQR_line_MHz": 0.23}, "B2": {"Vzz_1e21_V_per_m2": 0.18, "asymmetry": 0.44, "Vzz_axis": "at 87° to its shortest bond (to B)", "isotope": "11B", "quadrupole_coupling_size_MHz": 0.181, "highest_NQR_line_MHz": 0.094}}}, "ground_state": {"method": "r²SCAN", "program": "dft", "energy_above_hull_meV_per_atom": 0, "magnetic_order": "antiferromagnetic"}, "notes_on_the_results": {"notes": ["By Löwdin's projections, B1's p orbital along the axis of Vzz holds 0.89 electrons, and the two across it 0.91 each on average; B2's p orbital along the axis of Vzz holds 0.92 electrons, and the two across it 0.91 each on average. These counts move charge from anions to cations, so they compare only between sites with like neighbours, and to about 0.03 electron. So small an imbalance says little about the gradient.", "At Nb and Co, a coarser mesh of k-points may change the gradient by up to a quarter, or by 0.04 × 10²¹ V/m² where it is small."]}, "run_times": {"this_property": ["r²SCAN single point with electric field gradients, 2 runs (16 atoms, spin-polarised): 83 s (528 k-points) and 2.5 min (1,248 k-points) on 16 vCPUs.", "r²SCAN single point (16 atoms, 528 k-points, spin-polarised): 1.9 min on 16 vCPUs (AMD EPYC).", "Together these used 93 vCPU-minutes."]}}